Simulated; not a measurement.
{"formula": "Mn3Sc3S8", "space_group": "C2/m", "property": "Bader charges", "method": {"name": "r²SCAN, with Bader's analysis of the density", "program": "our DFT code", "known_error": "In our tests on over 100 crystals, our DFT code's and VASP's mean charges of an element differed by 0.01 e in the median, and by about 0.3 e at most, in perchlorates, where our DFT code's match a calculation with all the electrons."}, "notes": ["Sites are numbered by element in the order of the structure's list, and are given only where an element's atoms differ by 0.05 e or more.", "A Bader charge is not an oxidation state: in a salt it's usually smaller, and in an alloy it also counts how the atoms share the space.", "Our own script averages the atoms' charges, and gives any maximum of the density on a bond between two like atoms of a non-metal or metalloid to those atoms.", "The remaining notes are on the crystal's structure and ground state.", "r²SCAN can choose the wrong magnetic order, or give one to a crystal that really has none."], "caution": "The crystal's structure or ground state is in some doubt; see the notes after the results.", "values": {"mean_charges_e": {"Mn": 1.31, "Sc": 1.89, "S": -1.2}, "charges_of_unlike_sites_e": {"Mn1": 1.37, "Mn2": 1.28, "S1": -1.25, "S2": -1.21, "S3": -1.16}, "mean_basin_volumes_Å3": {"Mn": 13.0, "Sc": 10.0, "S": 27.7}}, "structure": {"cell": {"a": 12.965, "b": 7.386, "c": 7.326, "beta": 124.16}, "sites": [["Mn", "2a", 0, 0, 0], ["Mn", "4i", 0.3781, 0, 0.6303], ["Sc", "2c", 0, 0, 0.5], ["Sc", "4e", 0.25, 0.25, 0], ["S", "4i", 0.2391, 0, 0.7471], ["S", "4i", 0.2484, 0, 0.2389], ["S", "8j", 0.0077, 0.2315, 0.7713]], "relaxed_in": "r²SCAN", "starting_structure": "a calculated one from the Alexandria database"}, "ground_state": {"method": "r²SCAN", "program": "our DFT code", "energy_above_hull_meV_per_atom": 22, "magnetic_order": "antiferromagnetic", "kind_of_order_is_decided_in_this_method": false}, "notes_on_the_results": {"notes": ["The remaining notes are on the crystal's structure and ground state.", "The crystal's relaxation began in space group R-3m with 14 atoms in the primitive cell, and didn't keep that symmetry.", "The magnetic order is undecided, since the lowest states are too close to rank with confidence.", "Against the structure on which the magnetic orders were first compared, the lowest one's relaxation strains the crystal by up to 2.0% and shifts atoms by up to 0.10 Å.", "Without a U, the gap in r²SCAN of a compound with moments on an open d shell can be several times too narrow."]}, "run_times": {"this_property": ["Our DFT code, r²SCAN single point with Bader charges (28 atoms, 200 k-points, spin-polarised): 46 s on 16 vCPUs (AMD EPYC)."]}}